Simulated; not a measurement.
{"formula": "TbB6", "space_group": "Pm-3m", "property": "orbital make-up of the electronic states", "method": {"name": "r²SCAN, with Löwdin's projections of the states", "program": "our DFT code", "known_error": "In our tests on 61 crystals, our DFT code and VASP agreed within 0.05 eV on a centre and 1 point on a share nine times in ten, but another choice of orbitals often changes a share by 10 to 60% of itself, and typically moves a centre by 0.1 eV, or by 0.3 for an early metal's d and 0.7 for a metal's p."}, "notes": ["Our DFT code projects the states on free atoms' orbitals, made orthogonal by Löwdin's method, and our own script averages over energy, so counts and shares are approximate.", "A shell's centre is the mean energy of the middle 80% of its filled states, over all its element's atoms, and its marks are the means around their 10% and 90% points. Its count includes its share of the bonds, so a formally empty shell has one too.", "Energies are from the Fermi level, and states are counted down to −17 eV. A shell may have gaps between its marks, so its centre is a mean and needn't be a level. Weight in a distant band can pull a mark far out, and the centre too.", "Densities of states are of both spins, and are converged to about 5%, except beside narrow peaks and in dips. Those at the Fermi level are averaged over about 0.1 eV, so beside a steep edge they take in its tail.", "The rest of the states lies in shells that aren't named, such as most elements' outer s, or in no orbital, as between the atoms. Most metals' empty p shells aren't projected on, so their neighbours' counts and shares take in part of that weight.", "The d shell of Tb is wide enough to take in part of the neighbours' states, so its weight in the filled states and at the Fermi level can be too high.", "The remaining notes are on the crystal's structure and ground state.", "Tb is calculated as trivalent, with its 4f electrons held in the core, so their moment and levels are left out. Its PAW file is pslibrary's, regenerated with an added f projector that was set by agreement with VASP."], "values": {"filled_shells": {"Tb 5d": {"electrons_per_atom": 1.7, "centre_eV": -4.75, "lower_mark_eV": -10.4, "upper_mark_eV": -0.5}, "B 2p": {"electrons_per_atom": 2.5, "centre_eV": -6.28, "lower_mark_eV": -12.4, "upper_mark_eV": -3.0}}, "states_at_the_fermi_level_per_eV_per_atom": 0.11, "mean_states_per_eV_per_atom_in_ranges_from_the_fermi_level": {"−1.5 to 0 eV": 0.076, "−0.3 to 0 eV": 0.11, "0 to 0.3 eV": 0.1, "0 to 1.5 eV": 0.18}, "shares_at_the_fermi_level_percent": {"Tb 5d": 48, "B 2p": 46, "the rest": 5}, "states_at_the_fermi_level_per_eV_per_atom_of_its_element": {"Tb 5d": 0.37, "B 2p": 0.059}}, "structure": {"cell": {"a": 4.089}, "sites": [["Tb", "1a", 0, 0, 0], ["B", "6f", 0.1989, 0.5, 0.5]], "relaxed_in": "r²SCAN", "starting_structure": "a calculated one from the Materials Project"}, "ground_state": {"method": "r²SCAN", "program": "our DFT code", "energy_above_hull_meV_per_atom": 5, "magnetic_order_without_4f_moments": "none"}, "notes_on_the_results": {"notes": ["Within 1.5 eV of the Fermi level the density of states, per eV and atom and averaged over about 0.1 eV, is highest (0.37) at +1.40 eV. Within 1.5 eV of the Fermi level it is lowest (0.047) at the lower end of that range."]}, "run_times": {"this_property": ["Our DFT code, r²SCAN single point with density of states (7 atoms, 9×9×9 k-mesh, 16×16×16 k-mesh for the density of states): 7 s on 4 vCPUs (AMD EPYC)."]}}